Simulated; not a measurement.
{"material": "amorphous Mg₀.₉Sr₀.₁O₁ on GaN", "family": "amorphous insulators on GaN and silicon carbide", "design": {"channel": "GaN", "host": "Mg", "guest": "Sr", "share": 0.1, "nitrogen": 0}, "what": "one cell of amorphous Mg₀.₉Sr₀.₁O₁", "formula": "Mg58Sr6O64", "method": "Quenched from the melt with the learned potential PET-MAD, which also gave the vibrations, and relaxed with its cell in r²SCAN (our DFT code). The gap with vibrations is from one snapshot, so its difference from the gap at rest is noisy. A gap is at Γ. It passes over one filled level for every 20 anions, and up to as many empty ones that are spread over fewer than ten atoms. The optical permittivity is from r²SCAN in VASP.", "check_against_measurements": {"summary": "Barriers for holes were compared with 18 photoemission values from three groups, mostly of simple oxides on GaN. A change of insulator within one group's values was 0.63 eV off, against 1.03 eV for predicting no change, but among the metal oxides alone it was hardly better than predicting no change. Barriers for electrons failed the same check (1.6 eV off, no better than no change), and oxynitrides, the interface's own dipole and the other properties are unchecked.", "properties": {"barrier for holes": {"bar": "missed, with an error in a change of 0.63 eV, where 0.5 was allowed and predicting no change gives 1.03", "least_change_taken_as_resolved": "0.65 eV"}}, "failed": {"barrier for electrons": "an error in a change of 1.63 eV, against a bar of 0.50 and 1.60 for predicting no change"}}, "known_limit": "Against 12 measured cases on GaN and SiC, ten of this method's conduction edges were within about 0.8 eV, as often high as low. MgO's was about 3 eV too low, and that of an oxide of Al and Ti 1.5 eV too high. So a change in the barrier for electrons between insulators was no better than predicting none.", "caveats": ["By our own rule, a cell is partly crystallised if its cations' strongest Bragg peak is over half a perfect crystal's. Glassy ones have 0.15 to 0.4 of it, and some lie between.", "The hybrid's gaps of these glasses can miss those of real films by about 2 eV either way. Silica's is 9.9 eV against a measured 8.9 (Afanas'ev and Stesmans, 2000), and MgO's barriers on GaN are 2.3 eV for holes and 0.1 for electrons, against a measured 1.2 and 2.8 (Supardan and colleagues, 2019)."], "quench_ps": 14.1, "partly_crystallised": false, "density_g_cm3": 3.09, "optical_permittivity_zz": 2.981, "gap_ev": {"r2scan": 3.197, "hse06": 4.135, "dielectric_dependent_pbe0": 5.65, "dielectric_dependent_pbe0_with_vibrations": 5.627}, "cations": {"Mg": {"anions_around": 4.414, "median_bond_angstrom": 2.009}, "Sr": {"anions_around": 6.167, "median_bond_angstrom": 2.546}}, "largest_force_left_ev_angstrom": 0.017, "structure_from_learned_potential": {"lattice_angstrom": [[11.69, 0.0, 0.0], [0.0, 11.69, 0.0], [0.0, 0.0, 11.69]], "sites_fractional": [["O", 0.1109, 0.4348, 0.8272], ["O", 0.8689, 0.5383, 0.8323], ["O", 0.6759, 0.9066, 0.2126], ["O", 0.5126, 0.5136, 0.3114], ["Mg", 0.2868, 0.7691, 0.0885], ["O", 0.6154, 0.5474, 0.8432], ["Mg", 0.0132, 0.7777, 0.989], ["Mg", 0.7415, 0.3603, 0.0863], ["Mg", 0.3565, 0.9828, 0.2248], ["O", 0.5555, 0.6885, 0.1684], ["Sr", 0.894, 0.2504, 0.514], ["O", 0.2893, 0.2391, 0.7336], ["Mg", 0.6527, 0.7737, 0.5356], ["Mg", 0.832, 0.8997, 0.1437], ["O", 0.2645, 0.0817, 0.9392], ["Mg", 0.2378, 0.1676, 0.0883], ["O", 0.1505, 0.056, 0.6518], ["O", 0.5346, 0.4105, 0.0747], ["O", 0.9461, 0.9007, 0.2758], ["Mg", 0.4243, 0.1228, 0.4306], ["O", 0.7432, 0.3872, 0.2678], ["Mg", 0.8395, 0.5923, 0.6676], ["O", 0.725, 0.384, 0.5908], ["Mg", 0.9819, 0.1672, 0.0828], ["O", 0.5422, 0.7797, 0.9103], ["Mg", 0.672, 0.986, 0.365], ["Mg", 0.5919, 0.4921, 0.6753], ["Sr", 0.8133, 0.3462, 0.7856], ["Mg", 0.427, 0.0464, 0.9781], ["O", 0.1116, 0.1055, 0.1858], ["O", 0.4339, 0.4915, 0.5946], ["Mg", 0.414, 0.8365, 0.8115], ["Mg", 0.7619, 0.6301, 0.9303], ["O", 0.8616, 0.0645, 0.1304], ["O", 0.3758, 0.4489, 0.8626], ["Mg", 0.2325, 0.558, 0.8583], ["O", 0.2653, 0.8861, 0.7631], ["Mg", 0.7482, 0.9887, 0.6097], ["Mg", 0.3257, 0.2818, 0.8953], ["Sr", 0.69, 0.5137, 0.4248], ["O", 0.9927, 0.3612, 0.3762], ["O", 0.9929, 0.246, 0.7239], ["O", 0.76, 0.8867, 0.4703], ["Mg", 0.902, 0.0657, 0.3048], ["O", 0.7934, 0.6793, 0.3271], ["Mg", 0.0245, 0.5797, 0.7695], ["Mg", 0.5034, 0.2493, 0.0997], ["O", 0.6853, 0.6306, 0.6144], ["O", 0.4507, 0.6941, 0.7332], ["Mg", 0.0238, 0.9915, 0.5539], ["O", 0.9092, 0.3166, 0.0921], ["Mg", 0.2026, 0.775, 0.3864], ["O", 0.4689, 0.2195, 0.9412], ["Mg", 0.0865, 0.699, 0.5743], ["O", 0.1034, 0.6308, 0.4231], ["Mg", 0.005, 0.0799, 0.7669], ["Mg", 0.3485, 0.6434, 0.6178], ["Mg", 0.5647, 0.0296, 0.1695], ["O", 0.0986, 0.8532, 0.5111], ["O", 0.2671, 0.1866, 0.4157], ["O", 0.6493, 0.1165, 0.6713], ["O", 0.5457, 0.7596, 0.4076], ["O", 0.2307, 0.4268, 0.2791], ["O", 0.1655, 0.3589, 0.5362], ["Mg", 0.8984, 0.8423, 0.7616], ["Mg", 0.6118, 0.2614, 0.5927], ["O", 0.9572, 0.7144, 0.6765], ["O", 0.3939, 0.1278, 0.1474], ["Mg", 0.6547, 0.7586, 0.2824], ["Mg", 0.3875, 0.3784, 0.7065], ["O", 0.5372, 0.2463, 0.4419], ["O", 0.9702, 0.4912, 0.6181], ["O", 0.0894, 0.6558, 0.9074], ["Mg", 0.6203, 0.7139, 0.7563], ["Mg", 0.2894, 0.0595, 0.7721], ["Sr", 0.996, 0.4855, 0.0026], ["Mg", 0.5194, 0.0077, 0.6607], ["Mg", 0.6667, 0.2445, 0.322], ["Mg", 0.8568, 0.6352, 0.1767], ["O", 0.0155, 0.101, 0.4282], ["O", 0.4936, 0.9996, 0.334], ["O", 0.7586, 0.5345, 0.0765], ["O", 0.324, 0.6478, 0.9776], ["Mg", 0.4633, 0.6191, 0.8864], ["O", 0.6227, 0.8772, 0.6685], ["O", 0.2776, 0.6839, 0.2429], ["Mg", 0.2461, 0.9081, 0.5948], ["Mg", 0.0502, 0.4821, 0.4748], ["O", 0.0282, 0.8896, 0.8562], ["Mg", 0.6073, 0.5273, 0.1676], ["Mg", 0.1436, 0.5707, 0.2715], ["Sr", 0.3332, 0.475, 0.1033], ["O", 0.0312, 0.1266, 0.9285], ["Mg", 0.5838, 0.1774, 0.8282], ["Mg", 0.0805, 0.3792, 0.6756], ["O", 0.1917, 0.6398, 0.6991], ["O", 0.549, 0.327, 0.7386], ["O", 0.8685, 0.7575, 0.0647], ["O", 0.2076, 0.3113, 0.0102], ["O", 0.6195, 0.0059, 0.9988], ["O", 0.3199, 0.7718, 0.5069], ["O", 0.4094, 0.8996, 0.0934], ["O", 0.4649, 0.0079, 0.8138], ["O", 0.7649, 0.1242, 0.3904], ["Mg", 0.9133, 0.3999, 0.2405], ["Mg", 0.1526, 0.3119, 0.3689], ["Mg", 0.5484, 0.3926, 0.9046], ["O", 0.3931, 0.0064, 0.5543], ["Mg", 0.7322, 0.127, 0.0427], ["O", 0.1416, 0.8592, 0.0643], ["Mg", 0.6428, 0.9064, 0.8628], ["Sr", 0.3877, 0.3993, 0.4173], ["O", 0.8999, 0.9911, 0.6698], ["O", 0.226, 0.9293, 0.3094], ["O", 0.7029, 0.2613, 0.9383], ["O", 0.7601, 0.7827, 0.8349], ["Mg", 0.1469, 0.7781, 0.7996], ["Mg", 0.8881, 0.8019, 0.3945], ["O", 0.9959, 0.546, 0.1959], ["Mg", 0.0925, 0.9296, 0.2016], ["Mg", 0.5515, 0.8182, 0.0685], ["Mg", 0.435, 0.8769, 0.4484], ["Mg", 0.1281, 0.9863, 0.9515], ["Mg", 0.2119, 0.1997, 0.5844], ["Mg", 0.0999, 0.2704, 0.8768], ["Mg", 0.4428, 0.664, 0.2987], ["Mg", 0.1598, 0.0767, 0.3525], ["O", 0.6353, 0.1821, 0.171]]}, "structure_after_r2scan": {"lattice_angstrom": [[11.588, -0.055, -0.024], [-0.055, 11.586, 0.116], [-0.024, 0.116, 11.846]], "sites_fractional": [["O", 0.111, 0.4353, 0.8268], ["O", 0.8693, 0.5362, 0.8301], ["O", 0.6803, 0.9097, 0.2178], ["O", 0.4962, 0.5039, 0.3028], ["Mg", 0.2845, 0.767, 0.0885], ["O", 0.6173, 0.5445, 0.8396], ["Mg", 0.0138, 0.7808, 0.9882], ["Mg", 0.7371, 0.3633, 0.081], ["Mg", 0.3596, 0.9783, 0.2253], ["O", 0.5617, 0.6852, 0.1732], ["Sr", 0.8895, 0.2483, 0.5194], ["O", 0.2817, 0.2427, 0.7365], ["Mg", 0.6552, 0.7717, 0.5327], ["Mg", 0.835, 0.9056, 0.1494], ["O", 0.2655, 0.0828, 0.9386], ["Mg", 0.2394, 0.1668, 0.0889], ["O", 0.1513, 0.0536, 0.6522], ["O", 0.541, 0.4095, 0.07], ["O", 0.9487, 0.9077, 0.2807], ["Mg", 0.4258, 0.1208, 0.4302], ["O", 0.73, 0.3992, 0.2624], ["Mg", 0.8426, 0.5969, 0.6688], ["O", 0.7242, 0.3841, 0.5898], ["Mg", 0.9853, 0.1735, 0.0817], ["O", 0.5427, 0.7767, 0.9129], ["Mg", 0.6774, 0.9892, 0.3647], ["Mg", 0.5941, 0.4902, 0.6757], ["Sr", 0.8171, 0.3435, 0.7814], ["Mg", 0.4289, 0.0445, 0.9785], ["O", 0.1126, 0.1089, 0.189], ["O", 0.4349, 0.4913, 0.5934], ["Mg", 0.4113, 0.8321, 0.8172], ["Mg", 0.7574, 0.6227, 0.9231], ["O", 0.8656, 0.0689, 0.1306], ["O", 0.3789, 0.4489, 0.8613], ["Mg", 0.2348, 0.5591, 0.8614], ["O", 0.2655, 0.8846, 0.7626], ["Mg", 0.7466, 0.9862, 0.6082], ["Mg", 0.3274, 0.2821, 0.8976], ["Sr", 0.6754, 0.5131, 0.4262], ["O", 0.9778, 0.3633, 0.3772], ["O", 0.9972, 0.2458, 0.7204], ["O", 0.7638, 0.8869, 0.4699], ["Mg", 0.9086, 0.0759, 0.3029], ["O", 0.7954, 0.6776, 0.3278], ["Mg", 0.0267, 0.5793, 0.7723], ["Mg", 0.5056, 0.2478, 0.0965], ["O", 0.6872, 0.6304, 0.615], ["O", 0.4482, 0.6922, 0.7378], ["Mg", 0.0238, 0.9923, 0.5529], ["O", 0.9045, 0.3184, 0.0976], ["Mg", 0.2016, 0.7745, 0.3879], ["O", 0.4715, 0.2176, 0.9405], ["Mg", 0.0851, 0.6938, 0.5741], ["O", 0.098, 0.6327, 0.4204], ["Mg", 0.0071, 0.0774, 0.7668], ["Mg", 0.3494, 0.6429, 0.6201], ["Mg", 0.5678, 0.0277, 0.1692], ["O", 0.0982, 0.853, 0.5112], ["O", 0.2682, 0.1862, 0.4193], ["O", 0.6501, 0.1147, 0.6699], ["O", 0.5462, 0.7513, 0.4078], ["O", 0.2195, 0.4222, 0.2808], ["O", 0.1591, 0.3581, 0.5316], ["Mg", 0.8971, 0.8458, 0.7621], ["Mg", 0.6087, 0.2608, 0.592], ["O", 0.9642, 0.7203, 0.6838], ["O", 0.3959, 0.1252, 0.1464], ["Mg", 0.6571, 0.7599, 0.2846], ["Mg", 0.3871, 0.3804, 0.7089], ["O", 0.5376, 0.2477, 0.4414], ["O", 0.9744, 0.5, 0.6173], ["O", 0.09, 0.6589, 0.9077], ["Mg", 0.6185, 0.7155, 0.7525], ["Mg", 0.2886, 0.0588, 0.7732], ["Sr", 0.9975, 0.4834, 0.0044], ["Mg", 0.5191, 0.0036, 0.6619], ["Mg", 0.6647, 0.2482, 0.3185], ["Mg", 0.8558, 0.6406, 0.1737], ["O", 0.0226, 0.11, 0.4292], ["O", 0.4957, 0.9975, 0.3353], ["O", 0.762, 0.5379, 0.0719], ["O", 0.3275, 0.6445, 0.9826], ["Mg", 0.4653, 0.6124, 0.8886], ["O", 0.6204, 0.8731, 0.6605], ["O", 0.2767, 0.6836, 0.2433], ["Mg", 0.2481, 0.9065, 0.595], ["Mg", 0.0436, 0.4815, 0.4715], ["O", 0.0274, 0.8967, 0.8547], ["Mg", 0.6115, 0.5208, 0.1727], ["Mg", 0.1406, 0.5711, 0.2716], ["Sr", 0.3369, 0.4737, 0.1146], ["O", 0.0298, 0.1299, 0.9284], ["Mg", 0.5824, 0.173, 0.826], ["Mg", 0.085, 0.3844, 0.6742], ["O", 0.192, 0.6376, 0.6996], ["O", 0.5474, 0.3234, 0.7369], ["O", 0.8723, 0.7693, 0.0691], ["O", 0.2088, 0.3118, 0.0102], ["O", 0.6216, 0.0052, 0.0013], ["O", 0.3193, 0.7698, 0.5078], ["O", 0.4115, 0.8964, 0.0956], ["O", 0.4681, 0.0074, 0.8148], ["O", 0.7685, 0.1296, 0.3866], ["Mg", 0.9035, 0.4069, 0.2401], ["Mg", 0.1367, 0.304, 0.3682], ["Mg", 0.5521, 0.3876, 0.9022], ["O", 0.3961, 0.0031, 0.5533], ["Mg", 0.7357, 0.13, 0.0431], ["O", 0.1417, 0.8625, 0.0656], ["Mg", 0.6459, 0.9039, 0.8713], ["Sr", 0.3744, 0.3952, 0.4218], ["O", 0.899, 0.9941, 0.6674], ["O", 0.2274, 0.9273, 0.3084], ["O", 0.7044, 0.2625, 0.9344], ["O", 0.7595, 0.782, 0.8329], ["Mg", 0.1382, 0.7802, 0.7916], ["Mg", 0.8922, 0.8015, 0.3939], ["O", 0.9947, 0.5499, 0.1924], ["Mg", 0.0931, 0.9314, 0.2012], ["Mg", 0.5511, 0.8118, 0.0692], ["Mg", 0.4388, 0.8727, 0.4506], ["Mg", 0.1266, 0.9891, 0.9527], ["Mg", 0.2061, 0.1998, 0.5841], ["Mg", 0.1053, 0.2697, 0.8706], ["Mg", 0.4421, 0.6609, 0.2961], ["Mg", 0.1647, 0.0732, 0.3542], ["O", 0.6383, 0.1833, 0.1693]]}, "run_times": ["r²SCAN and HSE06 on the channel's crystal in our DFT code (4 atoms): 11 s on 16 vCPUs (Intel Xeon).", "melt, quench and vibrations of the glass with PET-MAD, 6 runs (128 atoms): 2,648 to 3,063 s each on 4 vCPUs (AMD EPYC).", "r²SCAN relaxation of the glass in our DFT code, 6 runs (128 atoms): 119 to 839 s each on 16 vCPUs (AMD EPYC, Intel Xeon).", "levels of the glass in our DFT code, once with HSE06 and twice with dielectric-dependent PBE0, 6 runs (128 atoms): 311 to 452 s each on 16 vCPUs (AMD EPYC).", "melt and quench of the insulator on the channel with PET-MAD, 10 runs (311 atoms): 1,602 to 6,349 s each on 16 vCPUs (AMD EPYC).", "r²SCAN relaxation of the stack in our DFT code, 10 runs (401 atoms): 277 to 1,427 s each on 16 vCPUs (AMD EPYC, Intel Xeon)."]}